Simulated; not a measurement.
{"formula": "Ti4TaIr", "space_group": "C2/m", "property": "orbital make-up of the electronic states", "method": {"name": "r²SCAN, with Löwdin's projections of the states", "program": "our DFT code", "known_error": "In our tests on 61 crystals, our DFT code and VASP agreed within 0.05 eV on a centre and 1 point on a share nine times in ten, but another choice of orbitals often changes a share by 10 to 60% of itself, and typically moves a centre by 0.1 eV, or by 0.3 for an early metal's d and 0.7 for a metal's p."}, "notes": ["Our DFT code projects the states on free atoms' orbitals, made orthogonal by Löwdin's method, and our own script averages over energy, so counts and shares are approximate.", "A shell's centre is the mean energy of the middle 80% of its filled states, over all its element's atoms, and its marks are the means around their 10% and 90% points. Its count includes its share of the bonds, so a formally empty shell has one too.", "Energies are from the Fermi level, and states are counted down to −12 eV, or −17 for Ti 3d and Ta 5d. A shell may have gaps between its marks, so its centre is a mean and needn't be a level. Weight in a distant band can pull a mark far out, and the centre too.", "Densities of states are of both spins, and are converged to about 5%, except beside narrow peaks and in dips. Those at the Fermi level are averaged over about 0.1 eV, so beside a steep edge they take in its tail.", "The rest of the states lies in shells that aren't named, such as most elements' outer s, or in no orbital, as between the atoms. Most metals' empty p shells aren't projected on, so their neighbours' counts and shares take in part of that weight.", "These states are calculated without spin–orbit coupling, which would split Ir 5d and Ta 5d."], "caution": "The crystal's structure or ground state is in some doubt; see the notes after the results.", "structure": {"cell": {"a": 9.606, "b": 4.455, "c": 5.565, "beta": 124.82}, "sites": [["Ti", "4i", 0.3185, 0, 0.6685], ["Ti", "4i", 0.3415, 0, 0.1831], ["Ta", "2a", 0, 0, 0], ["Ir", "2c", 0, 0, 0.5]], "relaxed_in": "r²SCAN", "starting_structure": "a calculated one from the Alexandria database"}, "values": {"filled_shells": {"Ti 3d": {"electrons_per_atom": 2.9, "centre_eV": -1.55, "lower_mark_eV": -3.9, "upper_mark_eV": -0.3}, "Ta 5d": {"electrons_per_atom": 4.2, "centre_eV": -1.9, "lower_mark_eV": -4.1, "upper_mark_eV": -0.5}, "Ir 5d": {"electrons_per_atom": 7.9, "centre_eV": -3.7, "lower_mark_eV": -4.4, "upper_mark_eV": -2.3}}, "states_at_the_fermi_level_per_eV_per_atom": 1.08, "mean_states_per_eV_per_atom_in_ranges_from_the_fermi_level": {"−1.5 to 0 eV": 1.1, "−0.3 to 0 eV": 1.02, "0 to 0.3 eV": 1.02, "0 to 1.5 eV": 1.08}, "shares_at_the_fermi_level_percent": {"Ti 3d": 70, "Ta 5d": 11, "Ir 5d": 3, "the rest": 17}, "states_at_the_fermi_level_per_eV_per_atom_of_its_element": {"Ti 3d": 1.13, "Ta 5d": 0.68, "Ir 5d": 0.16}}, "ground_state": {"method": "r²SCAN", "program": "our DFT code", "energy_above_hull_meV_per_atom": 20, "magnetic_order": "antiferromagnetic"}, "notes_on_the_results": {"notes": ["Within 1.5 eV of the Fermi level the density of states, per eV and atom and averaged over about 0.1 eV, is highest (1.66) at +1.25 eV. Within 1.5 eV of the Fermi level it is lowest (0.54) at +0.80 eV.", "The remaining notes are on the crystal's structure and ground state.", "DFT often gives a metal weak moments that the real one lacks, so this one's may not be real."]}, "run_times": {"this_property": ["Our DFT code, r²SCAN single point with density of states (12 atoms, 280 k-points, 1,620-point k-mesh for the density of states, spin-polarised): 2.8 min on 16 vCPUs (AMD EPYC)."]}}